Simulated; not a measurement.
{"formula": "BiMnSbO6", "space_group": "P-31c", "property": "shifts of the vibrations at Γ with pressure", "method": {"name": "harmonic modes at Γ, from force constants by displacements in r²SCAN+U, in cells with 2% less and more volume, with the shape and atoms relaxed, in the same magnetic order", "program": "The DFT code, with our own scripts for the modes and their slopes", "known_error": "We haven't tested a magnet's slopes against measurement, but in 14 insulators without moments, half of 62 measured slopes, all under 10 cm⁻¹ per GPa, were met within 0.4."}, "notes": ["A Grüneisen parameter is −d ln ν/d ln V, and a slope is that times the frequency over the bulk modulus, both at zero pressure and 0 K.", "In our tests, two codes' Grüneisen parameters differed by up to 0.15 for lines above 170 cm⁻¹, and mostly by up to 0.4 for those from 90 to 150, and none under 90 was compared. For a line near 90 cm⁻¹ that pressure softens fast, they were −5.9 and −4.4.", "Polar modes are taken at their transverse frequencies.", "The magnetic order lowers the symmetry, and so splits some lines. Their means are given.", "The vibrations are calculated without spin–orbit coupling, which can shift them with such heavy atoms.", "The remaining notes are on the crystal's structure and ground state.", "In our tests on oxides, the gap in r²SCAN with a U missed measured ones by 0.5 eV on average, and was about as often too wide as too narrow.", "With spin–orbit coupling a gap in r²SCAN+U is usually too narrow, so it needn't be nearer the real one than the gap without.", "r²SCAN+U can choose the wrong magnetic order, or give one to a crystal that really has none."], "caution": "The crystal's structure or ground state is in some doubt; see the notes after the results.", "structure": {"cell": {"a": 5.138, "c": 9.971}, "sites": [["Bi", "2b", 0, 0, 0], ["Mn", "2c", "1/3", "2/3", 0.25], ["Sb", "2d", "2/3", "1/3", 0.25], ["O", "12i", 0.0112, 0.3765, 0.1426]], "relaxed_in": "r²SCAN+U (U = 1.7 eV on Mn)", "starting_structure": "a guess, made by putting other elements into another crystal's structure, and relaxing or resizing it with learned potentials"}, "values": {"highest_mode_slope_cm-1_per_GPa": 4.5, "highest_mode_gruneisen_parameter": 0.98, "least_gruneisen_parameter_of_modes_from_50_cm-1": -0.82, "modes": [{"frequency_cm-1": 75, "symmetry": "Eu", "allowed_in": "infrared", "gruneisen_parameter": 3.6, "slope_cm-1_per_GPa": 1.8, "kinetic_energy_and_motion": "Bi 99%"}, {"frequency_cm-1": 101, "symmetry": "Eg", "allowed_in": "Raman", "gruneisen_parameter": 2.2, "slope_cm-1_per_GPa": 1.5, "kinetic_energy_and_motion": "Sb 49%, O 32%, Mn 19%"}, {"frequency_cm-1": 106, "symmetry": "A2u", "allowed_in": "infrared", "gruneisen_parameter": 4.7, "slope_cm-1_per_GPa": 3.3, "kinetic_energy_and_motion": "Bi 55%, O 27%"}, {"frequency_cm-1": 108, "symmetry": "Eu", "allowed_in": "infrared", "gruneisen_parameter": 4.1, "slope_cm-1_per_GPa": 3.0, "kinetic_energy_and_motion": "Bi 57%, Sb 19%, O 17%"}, {"frequency_cm-1": 133, "symmetry": "A2g", "allowed_in": "neither Raman nor infrared", "gruneisen_parameter": 1.0, "slope_cm-1_per_GPa": 0.9, "kinetic_energy_and_motion": "Sb 58%, O 32%"}, {"frequency_cm-1": 147, "symmetry": "A1u", "allowed_in": "neither Raman nor infrared", "gruneisen_parameter": 0.9, "slope_cm-1_per_GPa": 0.9, "kinetic_energy_and_motion": "Bi 99%"}, {"frequency_cm-1": 175, "symmetry": "A2u", "allowed_in": "infrared", "gruneisen_parameter": -0.02, "slope_cm-1_per_GPa": 0.0, "kinetic_energy_and_motion": "O 41%, Sb 38%, Mn 20%"}, {"frequency_cm-1": 189, "symmetry": "A2g", "allowed_in": "neither Raman nor infrared", "gruneisen_parameter": 0.05, "slope_cm-1_per_GPa": 0.1, "kinetic_energy_and_motion": "Mn 47%, Sb 30%, O 23%"}, {"frequency_cm-1": 207, "symmetry": "Eu", "allowed_in": "infrared", "gruneisen_parameter": -0.82, "slope_cm-1_per_GPa": -1.1, "kinetic_energy_and_motion": "O 96%"}, {"frequency_cm-1": 234, "symmetry": "A2u", "allowed_in": "infrared", "gruneisen_parameter": 0.78, "slope_cm-1_per_GPa": 1.2, "kinetic_energy_and_motion": "O 66%, Mn 24%"}, {"frequency_cm-1": 239, "symmetry": "Eg", "allowed_in": "Raman", "gruneisen_parameter": 0.2, "slope_cm-1_per_GPa": 0.3, "kinetic_energy_and_motion": "O 94%"}, {"frequency_cm-1": 303, "symmetry": "A1u", "allowed_in": "neither Raman nor infrared", "gruneisen_parameter": -0.29, "slope_cm-1_per_GPa": -0.6, "kinetic_energy_and_motion": "O 100%"}, {"frequency_cm-1": 307, "symmetry": "Eu", "allowed_in": "infrared", "gruneisen_parameter": 0.17, "slope_cm-1_per_GPa": 0.3, "kinetic_energy_and_motion": "O 75%, Sb 24%"}, {"frequency_cm-1": 316, "symmetry": "A2g", "allowed_in": "neither Raman nor infrared", "gruneisen_parameter": 1.0, "slope_cm-1_per_GPa": 2.1, "kinetic_energy_and_motion": "O 78%, Mn 21%"}, {"frequency_cm-1": 321, "symmetry": "Eg", "allowed_in": "Raman", "gruneisen_parameter": 0.53, "slope_cm-1_per_GPa": 1.1, "kinetic_energy_and_motion": "O 72%, Sb 26%"}, {"frequency_cm-1": 345, "symmetry": "A1g", "allowed_in": "Raman", "gruneisen_parameter": 0.42, "slope_cm-1_per_GPa": 1.0, "kinetic_energy_and_motion": "O 100%"}, {"frequency_cm-1": 363, "symmetry": "Eu", "allowed_in": "infrared", "gruneisen_parameter": 0.79, "slope_cm-1_per_GPa": 1.9, "kinetic_energy_and_motion": "O 42%, Mn 35%, Sb 22%"}, {"frequency_cm-1": 383, "symmetry": "Eg", "allowed_in": "Raman", "gruneisen_parameter": 0.63, "slope_cm-1_per_GPa": 1.6, "kinetic_energy_and_motion": "Mn 52%, O 34%"}, {"frequency_cm-1": 451, "symmetry": "Eu", "allowed_in": "infrared", "gruneisen_parameter": 1.43, "slope_cm-1_per_GPa": 4.3, "kinetic_energy_and_motion": "O 64%, Mn 36%; stretches Mn–O"}, {"frequency_cm-1": 480, "symmetry": "Eu", "allowed_in": "infrared", "gruneisen_parameter": 1.12, "slope_cm-1_per_GPa": 3.6, "kinetic_energy_and_motion": "O 96%; stretches Mn–O"}, {"frequency_cm-1": 486, "symmetry": "Eg", "allowed_in": "Raman", "gruneisen_parameter": 1.24, "slope_cm-1_per_GPa": 4.0, "kinetic_energy_and_motion": "O 87%; stretches Mn–O"}, {"frequency_cm-1": 514, "symmetry": "Eu", "allowed_in": "infrared", "gruneisen_parameter": 1.0, "slope_cm-1_per_GPa": 3.5, "kinetic_energy_and_motion": "O 96%; stretches Sb–O"}, {"frequency_cm-1": 515, "symmetry": "A2u", "allowed_in": "infrared", "gruneisen_parameter": 1.03, "slope_cm-1_per_GPa": 3.5, "kinetic_energy_and_motion": "O 54%, Mn 38%; stretches Mn–O"}, {"frequency_cm-1": 520, "symmetry": "Eg", "allowed_in": "Raman", "gruneisen_parameter": 1.27, "slope_cm-1_per_GPa": 4.4, "kinetic_energy_and_motion": "O 96%; stretches Mn–O"}, {"frequency_cm-1": 555, "symmetry": "A2g", "allowed_in": "neither Raman nor infrared", "gruneisen_parameter": 1.07, "slope_cm-1_per_GPa": 4.0, "kinetic_energy_and_motion": "O 93%; stretches Sb–O and Mn–O"}, {"frequency_cm-1": 556, "symmetry": "Eg", "allowed_in": "Raman", "gruneisen_parameter": 1.22, "slope_cm-1_per_GPa": 4.5, "kinetic_energy_and_motion": "O 91%; stretches Sb–O"}, {"frequency_cm-1": 570, "symmetry": "A2u", "allowed_in": "infrared", "gruneisen_parameter": 1.01, "slope_cm-1_per_GPa": 3.8, "kinetic_energy_and_motion": "O 92%; stretches Sb–O"}, {"frequency_cm-1": 617, "symmetry": "A1g", "allowed_in": "Raman", "gruneisen_parameter": 1.02, "slope_cm-1_per_GPa": 4.2, "kinetic_energy_and_motion": "O 100%; stretches Mn–O"}, {"frequency_cm-1": 617, "symmetry": "A1u", "allowed_in": "neither Raman nor infrared", "gruneisen_parameter": 1.05, "slope_cm-1_per_GPa": 4.3, "kinetic_energy_and_motion": "O 100%; stretches Mn–O"}, {"frequency_cm-1": 619, "symmetry": "Eu", "allowed_in": "infrared", "gruneisen_parameter": 0.97, "slope_cm-1_per_GPa": 4.0, "kinetic_energy_and_motion": "O 94%; stretches Sb–O"}, {"frequency_cm-1": 658, "symmetry": "Eg", "allowed_in": "Raman", "gruneisen_parameter": 1.09, "slope_cm-1_per_GPa": 4.8, "kinetic_energy_and_motion": "O 95%; stretches Sb–O"}, {"frequency_cm-1": 664, "symmetry": "A1u", "allowed_in": "neither Raman nor infrared", "gruneisen_parameter": 0.91, "slope_cm-1_per_GPa": 4.0, "kinetic_energy_and_motion": "O 99%; stretches Sb–O"}, {"frequency_cm-1": 671, "symmetry": "A1g", "allowed_in": "Raman", "gruneisen_parameter": 0.93, "slope_cm-1_per_GPa": 4.2, "kinetic_energy_and_motion": "O 100%; stretches Sb–O"}, {"frequency_cm-1": 690, "symmetry": "A2g", "allowed_in": "neither Raman nor infrared", "gruneisen_parameter": 0.98, "slope_cm-1_per_GPa": 4.5, "kinetic_energy_and_motion": "O 74%, Mn 18%; stretches Mn–O and Sb–O"}], "bulk_modulus_GPa": 149, "percent_change_of_axes_for_1_percent_of_volume": {"a": 0.22, "c": 0.57}}, "ground_state": {"method": "r²SCAN+U", "program": "dft", "energy_above_hull_meV_per_atom": 0, "magnetic_order": "antiferromagnetic"}, "notes_on_the_results": {"notes": ["A separate calculation of its harmonic spectrum, by frozen waves, found no imaginary mode at its own wavevectors.", "The remaining notes are on the crystal's structure and ground state.", "The ground state's band edges weren't searched for again with spin–orbit coupling, so its gap with that may be too wide."]}, "run_times": {"this_property": ["r²SCAN+U relaxation in a fixed cell, 7 runs (36 atoms, 90 k-points, spin-polarised): from 43 s (2 steps) to 89 s (5 steps) on 16 vCPUs (AMD EPYC), summing to 8.6 min.", "r²SCAN+U finite-difference Γ-point phonons with their ground state, 3 runs (36 atoms, 45 k-points, spin-polarised): 12 to 30 min each on 16 vCPUs, summing to 68 min.", "Together these used 20 vCPU-hours."]}}